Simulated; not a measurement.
{"formula": "RbMgPO4", "space_group": "Pnma", "property": "lattice thermal conductivity", "of": {"temperature_K": 300}, "method": {"name": "harmonic phonons by finite displacements in r²SCAN", "program": "Our DFT code for the forces and phonopy 4.13 for the interpolation, with our own scripts for the force constants and sums", "known_error": "In our tests of r²SCAN, 11 of 136 crystals with a measured structure had an imaginary mode, and in 7 crystals whose lowest mode was at 20i to 73i cm⁻¹, VASP's lay within 9 cm⁻¹ of it."}, "notes": ["The remaining notes are on the crystal's structure and ground state.", "A real form can lie above another if it is made at high pressure or temperature. DFT can also misrank two forms, as r²SCAN puts rutile above anatase, and hcp Co above bcc.", "The gap in r²SCAN is typically 20 to 30% too narrow, by our tests."], "caution": "Some of these results are doubtful; see the notes after them.", "values": {"conductivity_W_per_m_K": null}, "structure": {"cell": {"a": 8.652, "b": 5.536, "c": 9.628}, "sites": [["Rb", "4c", 0.0269, 0.25, 0.1825], ["Mg", "4c", 0.33, 0.25, 0.8971], ["P", "4c", 0.2232, 0.25, 0.56], ["O", "4c", 0.0487, 0.25, 0.5812], ["O", "4c", 0.3091, 0.25, 0.6992], ["O", "8d", 0.2262, 0.5247, -0.023]], "relaxed_in": "r²SCAN", "starting_structure": "a calculated one from the Materials Project"}, "ground_state": {"method": "r²SCAN", "program": "our DFT code", "energy_above_hull_meV_per_atom": 13, "magnetic_order": "none"}, "notes_on_the_results": {"notes": ["No conductivity was calculated, since the Boltzmann equation needs every phonon to be real.", "There are imaginary modes at 4 of the 8 wavevectors that were calculated. The lowest calculated mode is 41i cm⁻¹ at Γ. It has 88% of its kinetic energy on O and 11% on Rb. O moves furthest. So the crystal would distort at 0 K, unless zero-point motion prevents it. Heat can make such a structure stable, which harmonic phonons can't show.", "The remaining notes are on the crystal's structure and ground state.", "The crystal's relaxation moved far from the starting structure.", "The crystal lies 13 meV per atom above another structure of this formula, one from the Materials Project in space group Pna2_1."]}, "run_times": {"this_property": ["Our DFT code, r²SCAN single point (28 atoms, 32 k-points): 30 s on 4 vCPUs (AMD EPYC).", "Our DFT code, r²SCAN single point, 109 runs: from 8 s (28 atoms, 32 k-points) to 26 s (56 atoms, 16 k-points) on 16 vCPUs, summing to 32 min.", "Our DFT code, r²SCAN DFPT permittivity and Born charges with their ground state (28 atoms, 24 k-points, further k-points of its own for the field's response): 23 s on 16 vCPUs (AMD EPYC).", "phonopy, phonon spectrum and thermal properties from given force constants (28 atoms): 13 s on 4 vCPUs (Intel Xeon).", "phonopy, phonon density of states from given force constants (28 atoms): 4 s on 4 vCPUs (Intel Xeon).", "Together these used 8.6 vCPU-hours."]}}